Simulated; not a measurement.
{"formula": "Zr4CN", "space_group": "I4_1md", "property": "optical response and colour of a metal", "method": {"name": "r²SCAN", "program": "dft", "known_error": "In our tests on 21 metals, its reflectance near 633 nm missed the measured one by 4 percentage points in the median, but by 19 to 28 in copper, TiN and AuAl₂, and in an earlier test by 38 in VN."}, "notes": ["The spectrum is that of independent particles, without local fields or spin–orbit coupling. The free electrons' damping isn't calculated, but taken as 0.1 eV. The transitions between bands are smeared by 0.1 eV, and their lifetimes, which would smooth peaks and dips, are left out.", "A reflectance is a flat surface's at normal incidence, and the colour is that of its mirror reflection in daylight. They and ε are means over polarisations. The film is free-standing and has that mean ε, and the sunlight is AM1.5G. The sphere is far smaller than the wavelength, and a value for a range is a mean over photon energy. The dip is the lowest clear local minimum from 390 to 750 nm, and its place is only rough.", "The lowest plasmon is taken as the first energy at which ε₁ rises through zero with an ε₂ under 2, or under 5 if that zero is sharp. The strongest peak of energy loss can lie far higher. Over 8 eV ε₁ often grazes zero, so the plasmon can be many eV wide, and another zero could have counted. Its energy hasn't been tested against measurement."], "values": {"unscreened_plasma_energy_of_free_electrons_eV": 3.32, "least_unscreened_plasma_energy_over_polarisations_eV": 3.24, "polarisation_of_plasmon_and_onset": "none, as they are those of the mean ε", "lowest_plasmon_eV": 17.36, "interband_onset_eV": null, "reflectance_percent": {"450 nm": 38, "550 nm": 40, "633 nm": 44, "650 nm": 44}, "permittivity_at_633_nm": {"ε1": 2.6, "ε2": 14}, "dip_in_reflectance": {"wavelength_nm": 400, "reflectance_percent": 37}, "interband_ε2": {"0.5 eV": 35, "0.75 eV": 26, "1 eV": 20, "1.25 eV": 17, "1.5 eV": 17, "2 eV": 13, "3 eV": 10, "5 eV": 9.1}, "colour_CIELAB": {"L*": 70, "a*": 2, "b*": 2, "C*": 3}, "sunlight_absorbed_by_an_opaque_piece_percent": 51, "daylight_through_a_10_nm_film_percent": 35, "width_of_hyperbolic_range_eV": 0.0, "absorption_of_a_small_sphere_in_water_um2_per_um3": {"400 to 700 nm": 16, "700 to 1350 nm": 7.8}, "mean_interband_ε2_from_800_to_2500_nm": 22}, "structure": {"cell": {"a": 7.719, "c": 6.709}, "sites": [["Zr", "8b", 0, 0.2016, 0], ["Zr", "8b", 0, 0.2035, 0.4925], ["C", "4a", 0, 0, 0.7421], ["N", "4a", 0, 0, 0.2507]], "relaxed_in": "r²SCAN", "starting_structure": "a calculated one from the Alexandria database"}, "ground_state": {"method": "r²SCAN", "program": "dft", "energy_above_hull_meV_per_atom": 33, "magnetic_order": "none"}, "notes_on_the_results": {"notes": ["The free electrons' plasma energy is 3.32 eV (3.2 across c and 3.5 along c). The mean ε₁ first rises through zero at 1.14 eV, but with an ε₂ of 18 that is too damped to count as a plasmon. The lowest zero that is sharp, or has little loss, is the plasmon at 17.36 eV.", "The mean ε₂ of the transitions between bands is already over 1 at 0.3 eV, the lowest energy that is looked at, so no onset is given. A clear window, in which it stays under 1 just above the plasmon, is looked for only where the plasmon lies under 5 eV.", "At 633 nm, by axis, ε is 3.0 + 16i across c and 1.9 + 8.4i along c. Depending on the polarisation, it reflects 48% across c and 35% along c, a contrast of 12 points by the unrounded values.", "The absorption of a small sphere of it in water has no strong, clear peak between 0.5 and 5 eV, but rises to 44 μm² per μm³ by 5 eV. The sphere's plasmon needs ε₁ near −3.5 and a small ε₂.", "From 1.01 eV to 1.78 eV, ε₁ is negative for one polarisation and positive for another, and that is the widest of several such stretches. But to count as hyperbolic it has to be larger in size than ε₂ in both, and no such range is 0.05 eV wide. Within that stretch it comes nearest at 1.26 eV, where ε is 5.8 + 19i across c and −4.4 + 15i along c."]}, "run_times": {"this_property": ["r²SCAN single point with independent-particle optics (12 atoms, 7×7×7 k-mesh, 100 empty bands): 38 min on 4 vCPUs (Intel Xeon)."]}}